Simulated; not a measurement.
{"material": "amorphous B₀.₉Ca₀.₁O₁.₄₅ on GaSb", "family": "amorphous insulators on silicon, germanium and other cubic channels", "design": {"channel": "GaSb", "host": "B", "guest": "Ca", "share": 0.1, "nitrogen": 0}, "what": "one periodic stack of amorphous B₀.₉Ca₀.₁O₁.₄₅ and GaSb(001), with two interfaces", "formula": "Ca8Ga48B72O128Sb40", "method": "A stack is periodic, with two abrupt interfaces on GaSb(001), and has no native oxide, interlayer, hydrogen or fixed charge. Both of the channel's faces end in Ga. The insulator has just enough extra anions to take the electrons of the faces' cut bonds. The insulator was melted and quenched between the faces by the learned potential PET-MAD, with every mass set to 25 u, under restraints that keep the channel whole, its back bonds free of anions, the anions apart and the film unpolarised. Then r²SCAN relaxed it for up to about eight steps at one k-point, with the channel's inner planes held, and lined up the two sides by the potentials at their atoms. The insulator's edges are medians over 6 cells of the glass alone, which PET-MAD quenched and r²SCAN relaxed. They are from PBE0 with 1/ε∞ of exact exchange, in one snapshot of PET-MAD's zero-point and 300 K vibrations. The channel's edges are HSE06's at r²SCAN's lattice, with the valence edge raised as spin–orbit coupling raises r²SCAN's. The code is our DFT code, but for the channel's lattice and spin–orbit shift and the glass's ε∞, which are VASP's.", "check_against_measurements": {"summary": "This method failed its check, against internal photoemission from one group on 12 channels and photoemission from seven groups on silicon. Between channels, a change in the insulator's conduction edge over the channel's valence edge was 0.68 eV off (root mean square), where 0.5 was allowed and predicting no change gives 0.70. A change of insulator was 0.69 eV off for electrons, against 0.64, and 0.87 for holes, against 0.92. Without silica, both were about twice as far off as predicting no change. Against internal photoemission, the conduction edges of insulators other than silica lay 0.5 eV too low on silicon, on average, and 0.5 eV too high on germanium. Barriers for holes were 0.7 eV too high on average, and Al₂O₃'s and HfO₂'s on silicon 0.9 to 2.3 eV too high. Nine of the alloy channels weren't compared, SiGe among them. The channel's gap, which the barrier for electrons subtracts, is unchecked, as are the density, the permittivity and the bonds.", "properties": {}}, "caveats": ["The potential feels no long-range field, and it sets where the ions near the interface end up, and so the interface's dipole. Melting eight pairs again in r²SCAN moved their mean barriers by up to 0.7 eV, and the standard errors leave that out.", "A stack has a gap if r²SCAN gives it over 0.3 eV at its one k-point. The others are averaged in, and the mean is unsound if they are the majority.", "By our own rule, a cell is partly crystallised if its cations' strongest Bragg peak is over half a perfect crystal's. Glassy ones have 0.15 to 0.4 of it, and some lie between.", "The hybrid's gaps of these glasses can miss those of real films by about 2 eV either way. Silica's is 9.9 eV against a measured 8.9 (Afanas'ev and Stesmans, 2000)."], "this_stack": {"electron_barrier_ev": 3.665, "hole_barrier_ev": 5.291, "r2scan_gap_at_one_k_point_ev": 1.204}, "mean_of_all_stacks": {"electron_barrier_ev": 3.424, "hole_barrier_ev": 5.532, "percent_with_a_gap": 90.0}, "partly_crystallised": false, "strongest_bragg_peak_of_the_cations": 0.164, "mean_atom_of_the_channel_faces": {"bonds_to_insulator_anions": 1.875, "bonds_to_insulator_cations": 0.062, "bonds_along_the_face": 0.0, "share_with_under_four_bonds": 0.125}, "largest_force_left_ev_angstrom": 0.155, "quench_ps": 14.1, "structure_from_learned_potential": {"lattice_angstrom": [[12.272, 0.0, 0.0], [0.0, 12.272, 0.0], [0.0, 0.0, 37.141]], "sites_fractional": [["Ga", 0.9958, 0.0067, 0.4211], ["Ga", 0.2739, 0.2687, 0.4086], ["Ga", 0.9623, 0.4746, 0.3998], ["Ga", 0.2291, 0.7328, 0.4027], ["Ga", 0.5419, 0.026, 0.4117], ["Ga", 0.7352, 0.2262, 0.4094], ["Ga", 0.5188, 0.5283, 0.4141], ["Ga", 0.7192, 0.7099, 0.4126], ["Sb", 0.1279, 0.374, 0.37], ["Sb", 0.3817, 0.1204, 0.3723], ["Sb", 0.1182, 0.8888, 0.3733], ["Sb", 0.3797, 0.6246, 0.369], ["Sb", 0.6224, 0.3772, 0.3736], ["Sb", 0.8799, 0.1186, 0.3723], ["Sb", 0.6293, 0.8706, 0.3723], ["Sb", 0.8626, 0.6275, 0.3655], ["Ga", 0.9999, 0.2462, 0.3305], ["Ga", 0.2489, 0.0011, 0.3309], ["Ga", 0.0027, 0.7568, 0.3305], ["Ga", 0.2537, 0.5019, 0.3294], ["Ga", 0.5016, 0.2528, 0.3311], ["Ga", 0.7518, 0.9973, 0.331], ["Ga", 0.5009, 0.7531, 0.3301], ["Ga", 0.7417, 0.4924, 0.3289], ["Sb", 0.125, 0.125, 0.2891], ["Sb", 0.375, 0.375, 0.2891], ["Sb", 0.125, 0.625, 0.2891], ["Sb", 0.375, 0.875, 0.2891], ["Sb", 0.625, 0.125, 0.2891], ["Sb", 0.875, 0.375, 0.2891], ["Sb", 0.625, 0.625, 0.2891], ["Sb", 0.875, 0.875, 0.2891], ["Ga", 0.0, 0.0, 0.2478], ["Ga", 0.25, 0.25, 0.2478], ["Ga", 0.0, 0.5, 0.2478], ["Ga", 0.25, 0.75, 0.2478], ["Ga", 0.5, 0.0, 0.2478], ["Ga", 0.75, 0.25, 0.2478], ["Ga", 0.5, 0.5, 0.2478], ["Ga", 0.75, 0.75, 0.2478], ["Sb", 0.125, 0.375, 0.2065], ["Sb", 0.375, 0.125, 0.2065], ["Sb", 0.125, 0.875, 0.2065], ["Sb", 0.375, 0.625, 0.2065], ["Sb", 0.625, 0.375, 0.2065], ["Sb", 0.875, 0.125, 0.2065], ["Sb", 0.625, 0.875, 0.2065], ["Sb", 0.875, 0.625, 0.2065], ["Ga", 0.0, 0.25, 0.1652], ["Ga", 0.25, 0.0, 0.1652], ["Ga", 0.0, 0.75, 0.1652], ["Ga", 0.25, 0.5, 0.1652], ["Ga", 0.5, 0.25, 0.1652], ["Ga", 0.75, 0.0, 0.1652], ["Ga", 0.5, 0.75, 0.1652], ["Ga", 0.75, 0.5, 0.1652], ["Sb", 0.125, 0.125, 0.1239], ["Sb", 0.375, 0.375, 0.1239], ["Sb", 0.125, 0.625, 0.1239], ["Sb", 0.375, 0.875, 0.1239], ["Sb", 0.625, 0.125, 0.1239], ["Sb", 0.875, 0.375, 0.1239], ["Sb", 0.625, 0.625, 0.1239], ["Sb", 0.875, 0.875, 0.1239], ["Ga", 0.0012, 0.9996, 0.0824], ["Ga", 0.2596, 0.2411, 0.0811], ["Ga", 0.9956, 0.5077, 0.0832], ["Ga", 0.2511, 0.7493, 0.0818], ["Ga", 0.4934, 0.0018, 0.0811], ["Ga", 0.7519, 0.2489, 0.0832], ["Ga", 0.5079, 0.4918, 0.0811], ["Ga", 0.7554, 0.7449, 0.0825], ["Sb", 0.1326, 0.3831, 0.0481], ["Sb", 0.3717, 0.1151, 0.0333], ["Sb", 0.125, 0.8765, 0.0407], ["Sb", 0.3865, 0.6264, 0.0418], ["Sb", 0.634, 0.3625, 0.0379], ["Sb", 0.8762, 0.1258, 0.0426], ["Sb", 0.6322, 0.8778, 0.0462], ["Sb", 0.8767, 0.6259, 0.037], ["Ga", 0.001, 0.2667, 0.0091], ["Ga", 0.2282, 0.9917, 0.9895], ["Ga", 0.0106, 0.7516, 0.9967], ["Ga", 0.2484, 0.5114, 0.005], ["Ga", 0.5405, 0.2023, 0.9965], ["Ga", 0.734, 0.0127, 0.0029], ["Ga", 0.5191, 0.7547, 0.004], ["Ga", 0.7898, 0.462, 0.9982], ["B", 0.798, 0.29, 0.7541], ["B", 0.7375, 0.5436, 0.9218], ["B", 0.0501, 0.1087, 0.4893], ["B", 0.7978, 0.2891, 0.6275], ["B", 0.4625, 0.4914, 0.9103], ["O", 0.0429, 0.5912, 0.6119], ["B", 0.0472, 0.4872, 0.5938], ["O", 0.0863, 0.4959, 0.8151], ["O", 0.7997, 0.7628, 0.452], ["O", 0.8442, 0.2494, 0.4675], ["B", 0.3686, 0.8484, 0.9536], ["O", 0.6422, 0.5974, 0.9165], ["B", 0.928, 0.1469, 0.784], ["O", 0.4136, 0.8044, 0.9228], ["O", 0.7132, 0.8467, 0.6218], ["B", 0.665, 0.4995, 0.5707], ["Ca", 0.7215, 0.0008, 0.7935], ["B", 0.8268, 0.5934, 0.5209], ["O", 0.4721, 0.3293, 0.4907], ["O", 0.0492, 0.1669, 0.9155], ["B", 0.5481, 0.3169, 0.9307], ["B", 0.4962, 0.3567, 0.6787], ["B", 0.4454, 0.0426, 0.8073], ["O", 0.0718, 0.5383, 0.5025], ["B", 0.1552, 0.8178, 0.6395], ["O", 0.0243, 0.205, 0.7837], ["B", 0.6775, 0.8176, 0.7483], ["O", 0.5749, 0.7684, 0.5846], ["B", 0.7349, 0.7806, 0.6513], ["B", 0.9813, 0.592, 0.7288], ["B", 0.6554, 0.3038, 0.641], ["B", 0.9002, 0.8101, 0.4477], ["B", 0.6666, 0.8322, 0.588], ["B", 0.8573, 0.6436, 0.8809], ["O", 0.6043, 0.1139, 0.9014], ["O", 0.9705, 0.2636, 0.8662], ["O", 0.1619, 0.317, 0.807], ["O", 0.3471, 0.0038, 0.8062], ["O", 0.2674, 0.8944, 0.9529], ["O", 0.2005, 0.1314, 0.8032], ["B", 0.6778, 0.127, 0.5069], ["O", 0.1698, 0.9343, 0.8025], ["B", 0.999, 0.2555, 0.9002], ["B", 0.9682, 0.4122, 0.9511], ["B", 0.0155, 0.4891, 0.4764], ["B", 0.0128, 0.7152, 0.8504], ["B", 0.7504, 0.8032, 0.8501], ["O", 0.8153, 0.9155, 0.9765], ["O", 0.0905, 0.3969, 0.6085], ["O", 0.981, 0.834, 0.9556], ["O", 0.4882, 0.2821, 0.9585], ["B", 0.5047, 0.5883, 0.804], ["O", 0.5521, 0.6125, 0.7733], ["O", 0.0123, 0.4811, 0.5596], ["B", 0.449, 0.556, 0.8487], ["O", 0.739, 0.6666, 0.5188], ["O", 0.6207, 0.6196, 0.4313], ["O", 0.7706, 0.8332, 0.6803], ["B", 0.862, 0.2071, 0.5045], ["O", 0.8045, 0.864, 0.8269], ["O", 0.2027, 0.9156, 0.4763], ["B", 0.5162, 0.2298, 0.4957], ["B", 0.6278, 0.0094, 0.8922], ["O", 0.8319, 0.2002, 0.772], ["O", 0.7608, 0.4875, 0.9516], ["B", 0.3152, 0.4569, 0.6714], ["O", 0.0007, 0.5201, 0.9525], ["B", 0.5483, 0.844, 0.8634], ["Ca", 0.9653, 0.4399, 0.8614], ["B", 0.6491, 0.3764, 0.7243], ["O", 0.9953, 0.7507, 0.4423], ["O", 0.6213, 0.0302, 0.4994], ["O", 0.6361, 0.7938, 0.8501], ["O", 0.0991, 0.6573, 0.554], ["O", 0.7154, 0.6706, 0.6487], ["Ca", 0.7274, 0.867, 0.5032], ["O", 0.3233, 0.5504, 0.6899], ["B", 0.3692, 0.8092, 0.8888], ["O", 0.0175, 0.6888, 0.8143], ["B", 0.9384, 0.6254, 0.6304], ["B", 0.3827, 0.5927, 0.7177], ["B", 0.0127, 0.7401, 0.6847], ["O", 0.8514, 0.5727, 0.6154], ["O", 0.635, 0.1328, 0.4269], ["Ca", 0.0456, 0.2897, 0.5509], ["B", 0.0952, 0.6811, 0.589], ["O", 0.226, 0.4494, 0.6489], ["O", 0.6404, 0.1044, 0.9808], ["B", 0.4402, 0.0753, 0.6011], ["O", 0.6553, 0.2831, 0.9246], ["B", 0.9441, 0.167, 0.6126], ["O", 0.0502, 0.1056, 0.4528], ["O", 0.285, 0.7641, 0.4457], ["O", 0.7083, 0.8916, 0.561], ["O", 0.8787, 0.3668, 0.4209], ["O", 0.2283, 0.4629, 0.7721], ["O", 0.9469, 0.8116, 0.7074], ["O", 0.9149, 0.3691, 0.9814], ["O", 0.7057, 0.2239, 0.6194], ["B", 0.8197, 0.4681, 0.7282], ["B", 0.5688, 0.6093, 0.945], ["B", 0.1437, 0.1675, 0.6251], ["O", 0.1797, 0.0676, 0.6333], ["B", 0.7425, 0.5952, 0.624], ["O", 0.3671, 0.0237, 0.623], ["B", 0.0683, 0.6025, 0.7936], ["O", 0.7252, 0.4075, 0.5638], ["O", 0.9131, 0.0442, 0.7933], ["B", 0.1254, 0.2142, 0.7984], ["O", 0.1335, 0.0656, 0.5101], ["B", 0.8386, 0.8242, 0.7099], ["O", 0.8002, 0.7339, 0.8753], ["O", 0.4252, 0.852, 0.9846], ["B", 0.0919, 0.1464, 0.9491], ["O", 0.5436, 0.06, 0.5993], ["O", 0.8506, 0.2982, 0.5311], ["B", 0.5223, 0.0423, 0.4806], ["O", 0.9884, 0.3806, 0.4753], ["B", 0.3082, 0.209, 0.5657], ["O", 0.3181, 0.3067, 0.4522], ["O", 0.392, 0.1592, 0.5769], ["O", 0.9048, 0.9803, 0.9235], ["O", 0.4014, 0.6162, 0.8197], ["B", 0.8101, 0.0324, 0.9132], ["O", 0.4087, 0.5401, 0.8815], ["O", 0.1788, 0.6459, 0.7849], ["O", 0.6636, 0.5444, 0.6041], ["O", 0.4721, 0.5526, 0.9414], ["O", 0.814, 0.4837, 0.5132], ["O", 0.3311, 0.6149, 0.7492], ["O", 0.8616, 0.3793, 0.7469], ["Ca", 0.2744, 0.7824, 0.8205], ["O", 0.5443, 0.3722, 0.711], ["O", 0.3343, 0.8004, 0.5041], ["O", 0.5049, 0.391, 0.9063], ["O", 0.9013, 0.2748, 0.6183], ["B", 0.1711, 0.3676, 0.6332], ["O", 0.2428, 0.887, 0.6368], ["B", 0.156, 0.4241, 0.7979], ["O", 0.0469, 0.6471, 0.706], ["Ca", 0.1173, 0.8923, 0.9115], ["O", 0.2292, 0.2627, 0.5544], ["B", 0.2453, 0.5731, 0.7679], ["O", 0.1305, 0.7687, 0.6057], ["B", 0.9045, 0.3334, 0.4547], ["O", 0.7473, 0.3677, 0.6491], ["O", 0.5513, 0.3117, 0.6497], ["O", 0.2645, 0.8192, 0.8799], ["O", 0.4453, 0.7981, 0.8602], ["O", 0.8825, 0.5496, 0.7158], ["B", 0.6831, 0.1787, 0.917], ["O", 0.9672, 0.6327, 0.8725], ["O", 0.0966, 0.2216, 0.9756], ["O", 0.2889, 0.9698, 0.5312], ["O", 0.9819, 0.5523, 0.4466], ["O", 0.488, 0.6222, 0.7127], ["B", 0.4072, 0.3677, 0.4628], ["O", 0.9232, 0.6371, 0.5292], ["O", 0.4332, 0.4624, 0.447], ["O", 0.1147, 0.6561, 0.9789], ["O", 0.0549, 0.1772, 0.6023], ["O", 0.0038, 0.5715, 0.7638], ["O", 0.596, 0.67, 0.9734], ["O", 0.546, 0.5249, 0.8322], ["O", 0.6412, 0.7233, 0.7307], ["O", 0.541, 0.0735, 0.8082], ["B", 0.1025, 0.5574, 0.9625], ["O", 0.1223, 0.6304, 0.4145], ["O", 0.9406, 0.7035, 0.6535], ["B", 0.632, 0.6464, 0.5285], ["B", 0.0263, 0.5812, 0.5357], ["O", 0.8886, 0.0786, 0.6138], ["O", 0.1336, 0.0444, 0.954], ["O", 0.6224, 0.2238, 0.5081], ["O", 0.1927, 0.4917, 0.9602], ["O", 0.9749, 0.1671, 0.5095], ["O", 0.8164, 0.5465, 0.8942], ["B", 0.2079, 0.9841, 0.5055], ["O", 0.7093, 0.4688, 0.7201], ["Ca", 0.7178, 0.0359, 0.605], ["O", 0.7896, 0.1403, 0.9202], ["B", 0.2285, 0.024, 0.8034], ["O", 0.9875, 0.3568, 0.9203], ["B", 0.2726, 0.8258, 0.4744], ["O", 0.7325, 0.9703, 0.896], ["B", 0.8979, 0.9091, 0.953], ["B", 0.5201, 0.7867, 0.5529], ["B", 0.0373, 0.651, 0.4355], ["O", 0.5607, 0.7328, 0.5224], ["O", 0.5477, 0.9466, 0.8785], ["B", 0.3533, 0.8773, 0.5294], ["O", 0.1066, 0.7968, 0.6704], ["O", 0.6161, 0.8825, 0.7673], ["O", 0.6911, 0.2875, 0.7416], ["O", 0.4395, 0.8625, 0.5521], ["B", 0.7946, 0.3936, 0.535], ["O", 0.7863, 0.1184, 0.5113], ["O", 0.0406, 0.8134, 0.8614], ["B", 0.2641, 0.9935, 0.631], ["O", 0.9071, 0.9199, 0.4494], ["O", 0.4952, 0.9683, 0.4555], ["B", 0.5599, 0.6557, 0.7389], ["O", 0.192, 0.26, 0.6391], ["O", 0.3889, 0.3746, 0.6723], ["O", 0.7904, 0.8413, 0.743], ["O", 0.6045, 0.5505, 0.5441], ["Ca", 0.9814, 0.8833, 0.8044], ["O", 0.4623, 0.1355, 0.4863]]}, "structure_after_r2scan": {"lattice_angstrom": [[12.272, 0.0, 0.0], [0.0, 12.272, 0.0], [0.0, 0.0, 37.141]], "sites_fractional": [["Ga", 0.9887, 0.0029, 0.4223], ["Ga", 0.2721, 0.2622, 0.4106], ["Ga", 0.9689, 0.474, 0.4067], ["Ga", 0.242, 0.75, 0.4077], ["Ga", 0.5409, 0.0156, 0.4116], ["Ga", 0.7202, 0.2219, 0.4027], ["Ga", 0.5108, 0.5308, 0.4142], ["Ga", 0.7145, 0.7031, 0.4141], ["Sb", 0.1301, 0.3768, 0.3729], ["Sb", 0.3814, 0.1168, 0.3736], ["Sb", 0.1155, 0.8877, 0.375], ["Sb", 0.3747, 0.6295, 0.3698], ["Sb", 0.6187, 0.3837, 0.3726], ["Sb", 0.8829, 0.1231, 0.3731], ["Sb", 0.6332, 0.8656, 0.3725], ["Sb", 0.8657, 0.6213, 0.3699], ["Ga", 0.0029, 0.2505, 0.3309], ["Ga", 0.247, 0.9992, 0.3313], ["Ga", 0.0007, 0.7546, 0.3318], ["Ga", 0.2539, 0.5025, 0.3298], ["Ga", 0.4992, 0.2513, 0.3311], ["Ga", 0.7539, 0.9982, 0.3313], ["Ga", 0.5006, 0.7532, 0.3301], ["Ga", 0.7457, 0.4948, 0.3289], ["Sb", 0.125, 0.125, 0.2891], ["Sb", 0.375, 0.375, 0.2891], ["Sb", 0.125, 0.625, 0.2891], ["Sb", 0.375, 0.875, 0.2891], ["Sb", 0.625, 0.125, 0.2891], ["Sb", 0.875, 0.375, 0.2891], ["Sb", 0.625, 0.625, 0.2891], ["Sb", 0.875, 0.875, 0.2891], ["Ga", 0.0, 0.0, 0.2478], ["Ga", 0.25, 0.25, 0.2478], ["Ga", 0.0, 0.5, 0.2478], ["Ga", 0.25, 0.75, 0.2478], ["Ga", 0.5, 0.0, 0.2478], ["Ga", 0.75, 0.25, 0.2478], ["Ga", 0.5, 0.5, 0.2478], ["Ga", 0.75, 0.75, 0.2478], ["Sb", 0.125, 0.375, 0.2065], ["Sb", 0.375, 0.125, 0.2065], ["Sb", 0.125, 0.875, 0.2065], ["Sb", 0.375, 0.625, 0.2065], ["Sb", 0.625, 0.375, 0.2065], ["Sb", 0.875, 0.125, 0.2065], ["Sb", 0.625, 0.875, 0.2065], ["Sb", 0.875, 0.625, 0.2065], ["Ga", 0.0, 0.25, 0.1652], ["Ga", 0.25, 0.0, 0.1652], ["Ga", 0.0, 0.75, 0.1652], ["Ga", 0.25, 0.5, 0.1652], ["Ga", 0.5, 0.25, 0.1652], ["Ga", 0.75, 0.0, 0.1652], ["Ga", 0.5, 0.75, 0.1652], ["Ga", 0.75, 0.5, 0.1652], ["Sb", 0.125, 0.125, 0.1239], ["Sb", 0.375, 0.375, 0.1239], ["Sb", 0.125, 0.625, 0.1239], ["Sb", 0.375, 0.875, 0.1239], ["Sb", 0.625, 0.125, 0.1239], ["Sb", 0.875, 0.375, 0.1239], ["Sb", 0.625, 0.625, 0.1239], ["Sb", 0.875, 0.875, 0.1239], ["Ga", 0.9994, 0.0012, 0.0827], ["Ga", 0.2571, 0.2446, 0.081], ["Ga", 0.9928, 0.5093, 0.0837], ["Ga", 0.2511, 0.7505, 0.0824], ["Ga", 0.4886, 0.0051, 0.0812], ["Ga", 0.7507, 0.2511, 0.0831], ["Ga", 0.5065, 0.4925, 0.0811], ["Ga", 0.7498, 0.7495, 0.0829], ["Sb", 0.1299, 0.3877, 0.0479], ["Sb", 0.3663, 0.1184, 0.0324], ["Sb", 0.1234, 0.8768, 0.0415], ["Sb", 0.3839, 0.6281, 0.0421], ["Sb", 0.6312, 0.3644, 0.0373], ["Sb", 0.8757, 0.1283, 0.0423], ["Sb", 0.6244, 0.8798, 0.046], ["Sb", 0.8691, 0.6264, 0.0383], ["Ga", 0.9964, 0.2741, 0.0094], ["Ga", 0.2153, 0.9978, 0.9903], ["Ga", 0.009, 0.745, 0.0007], ["Ga", 0.2367, 0.5252, 0.0056], ["Ga", 0.539, 0.2043, 0.9968], ["Ga", 0.732, 0.0139, 0.0048], ["Ga", 0.507, 0.7601, 0.0039], ["Ga", 0.7828, 0.4686, 0.9974], ["B", 0.7903, 0.312, 0.7555], ["B", 0.7382, 0.5567, 0.9208], ["B", 0.0493, 0.0907, 0.4959], ["B", 0.8066, 0.2336, 0.6432], ["B", 0.4764, 0.4937, 0.9086], ["O", 0.0459, 0.5954, 0.6214], ["B", 0.0435, 0.4926, 0.6023], ["O", 0.1029, 0.5124, 0.8221], ["O", 0.7874, 0.7556, 0.4558], ["O", 0.8576, 0.2546, 0.4793], ["B", 0.3524, 0.8535, 0.9533], ["O", 0.643, 0.6111, 0.9163], ["B", 0.9145, 0.1679, 0.7869], ["O", 0.3934, 0.8079, 0.9221], ["O", 0.7187, 0.846, 0.6154], ["B", 0.679, 0.4778, 0.588], ["Ca", 0.7076, 0.0275, 0.7928], ["B", 0.8074, 0.576, 0.5285], ["O", 0.4916, 0.3283, 0.4832], ["O", 0.0319, 0.1677, 0.9148], ["B", 0.5586, 0.3198, 0.9315], ["B", 0.5028, 0.3449, 0.6769], ["B", 0.4314, 0.063, 0.8084], ["O", 0.0593, 0.5601, 0.5116], ["B", 0.1519, 0.8358, 0.6465], ["O", 0.012, 0.2237, 0.7862], ["B", 0.6577, 0.8661, 0.7423], ["O", 0.5636, 0.7514, 0.592], ["B", 0.7398, 0.7962, 0.6482], ["B", 0.9843, 0.6207, 0.7398], ["B", 0.6607, 0.2515, 0.651], ["B", 0.8848, 0.8086, 0.4487], ["B", 0.6539, 0.8166, 0.586], ["B", 0.8354, 0.6511, 0.8713], ["O", 0.6068, 0.117, 0.9042], ["O", 0.9498, 0.2665, 0.8658], ["O", 0.1364, 0.3245, 0.8204], ["O", 0.3339, 0.0245, 0.8052], ["O", 0.2536, 0.9051, 0.9524], ["O", 0.1821, 0.1439, 0.8081], ["B", 0.6924, 0.1294, 0.5094], ["O", 0.1586, 0.9469, 0.8061], ["B", 0.9799, 0.2564, 0.8996], ["B", 0.9577, 0.4158, 0.9504], ["B", 0.0183, 0.5021, 0.4842], ["B", 0.0095, 0.7302, 0.849], ["B", 0.7254, 0.814, 0.8432], ["O", 0.8166, 0.9103, 0.9813], ["O", 0.0825, 0.3987, 0.6162], ["O", 0.9786, 0.8237, 0.9585], ["O", 0.4935, 0.2865, 0.9581], ["B", 0.5175, 0.6192, 0.8029], ["O", 0.5616, 0.6596, 0.7735], ["O", 0.0081, 0.4901, 0.5683], ["B", 0.4665, 0.5694, 0.8464], ["O", 0.7102, 0.6341, 0.5233], ["O", 0.6073, 0.6242, 0.4346], ["O", 0.7772, 0.86, 0.6746], ["B", 0.8769, 0.2063, 0.5142], ["O", 0.7854, 0.8779, 0.8225], ["O", 0.2309, 0.9226, 0.4758], ["B", 0.5346, 0.2297, 0.4909], ["B", 0.623, 0.01, 0.8968], ["O", 0.8199, 0.2191, 0.7729], ["O", 0.7643, 0.4989, 0.9499], ["B", 0.3232, 0.444, 0.6729], ["O", 0.9982, 0.5218, 0.9498], ["B", 0.5286, 0.8615, 0.863], ["Ca", 0.9645, 0.445, 0.8624], ["B", 0.6552, 0.4001, 0.72], ["O", 0.9854, 0.7555, 0.4486], ["O", 0.6399, 0.0318, 0.5016], ["O", 0.6106, 0.8192, 0.8435], ["O", 0.0703, 0.6761, 0.5632], ["O", 0.7208, 0.6864, 0.6516], ["Ca", 0.6517, 0.8229, 0.4961], ["O", 0.3474, 0.539, 0.689], ["B", 0.3477, 0.8191, 0.8886], ["O", 0.0827, 0.7115, 0.8212], ["B", 0.9458, 0.6265, 0.6428], ["B", 0.3988, 0.5792, 0.7186], ["B", 0.0112, 0.7655, 0.6932], ["O", 0.8603, 0.5628, 0.6326], ["O", 0.6303, 0.1293, 0.4246], ["Ca", 0.0604, 0.3046, 0.5499], ["B", 0.0839, 0.6927, 0.5982], ["O", 0.2214, 0.4373, 0.6575], ["O", 0.6381, 0.104, 0.9816], ["B", 0.4509, 0.0553, 0.5918], ["O", 0.6662, 0.283, 0.9277], ["B", 0.9516, 0.1459, 0.611], ["O", 0.0387, 0.0837, 0.4599], ["O", 0.3422, 0.8123, 0.4376], ["O", 0.6789, 0.8589, 0.5539], ["O", 0.8897, 0.3704, 0.4308], ["O", 0.2336, 0.4407, 0.7806], ["O", 0.9362, 0.8388, 0.7121], ["O", 0.9087, 0.3777, 0.9821], ["O", 0.7151, 0.1763, 0.6289], ["B", 0.8225, 0.4921, 0.7326], ["B", 0.5672, 0.6191, 0.9443], ["B", 0.1505, 0.1692, 0.6187], ["O", 0.2086, 0.0776, 0.6158], ["B", 0.7508, 0.5916, 0.6367], ["O", 0.3843, 0.9969, 0.6146], ["B", 0.0956, 0.6132, 0.7987], ["O", 0.75, 0.3952, 0.58], ["O", 0.8986, 0.0673, 0.7985], ["B", 0.1074, 0.226, 0.8051], ["O", 0.1285, 0.0365, 0.516], ["B", 0.8297, 0.8596, 0.7075], ["O", 0.7633, 0.729, 0.8648], ["O", 0.4086, 0.8535, 0.9844], ["B", 0.0756, 0.1524, 0.9489], ["O", 0.5542, 0.0441, 0.5869], ["O", 0.8693, 0.2903, 0.5441], ["B", 0.5455, 0.041, 0.4809], ["O", 0.9954, 0.3923, 0.4858], ["B", 0.3147, 0.2005, 0.5639], ["O", 0.3198, 0.2861, 0.4555], ["O", 0.3947, 0.1373, 0.5689], ["O", 0.9007, 0.9693, 0.9266], ["O", 0.4137, 0.6345, 0.8198], ["B", 0.8068, 0.0236, 0.917], ["O", 0.4276, 0.5407, 0.8784], ["O", 0.2034, 0.6319, 0.7816], ["O", 0.6756, 0.5224, 0.6217], ["O", 0.4759, 0.5548, 0.9398], ["O", 0.8069, 0.4648, 0.5234], ["O", 0.3576, 0.5586, 0.7519], ["O", 0.8564, 0.4018, 0.7522], ["Ca", 0.2616, 0.7881, 0.8197], ["O", 0.5549, 0.3995, 0.7034], ["O", 0.3816, 0.8225, 0.4994], ["O", 0.5221, 0.3944, 0.906], ["O", 0.9117, 0.2239, 0.6367], ["B", 0.1651, 0.3615, 0.6389], ["O", 0.238, 0.9059, 0.6423], ["B", 0.1572, 0.4256, 0.8072], ["O", 0.0481, 0.6842, 0.7189], ["Ca", 0.0981, 0.9013, 0.9128], ["O", 0.2405, 0.267, 0.5577], ["B", 0.2638, 0.5448, 0.7708], ["O", 0.1246, 0.7776, 0.615], ["B", 0.9129, 0.3382, 0.4648], ["O", 0.7505, 0.3065, 0.6657], ["O", 0.5542, 0.2684, 0.6552], ["O", 0.2424, 0.8223, 0.8798], ["O", 0.4232, 0.8216, 0.8595], ["O", 0.8868, 0.5784, 0.7259], ["B", 0.6882, 0.1773, 0.9203], ["O", 0.9395, 0.6426, 0.8567], ["O", 0.0845, 0.2339, 0.973], ["O", 0.2637, 0.9192, 0.539], ["O", 0.9988, 0.5578, 0.4519], ["O", 0.4878, 0.6429, 0.7139], ["B", 0.408, 0.3545, 0.4592], ["O", 0.8961, 0.6308, 0.539], ["O", 0.4148, 0.4463, 0.4393], ["O", 0.1122, 0.6396, 0.9857], ["O", 0.0565, 0.18, 0.5988], ["O", 0.0072, 0.5955, 0.7746], ["O", 0.5891, 0.6823, 0.9725], ["O", 0.5655, 0.5511, 0.8288], ["O", 0.6246, 0.7695, 0.7257], ["O", 0.5265, 0.0932, 0.8122], ["B", 0.0988, 0.5499, 0.9631], ["O", 0.1501, 0.6602, 0.4344], ["O", 0.9482, 0.7106, 0.6633], ["B", 0.6148, 0.6059, 0.5404], ["B", 0.007, 0.5922, 0.5448], ["O", 0.9001, 0.0612, 0.6001], ["O", 0.1135, 0.0499, 0.9563], ["O", 0.6377, 0.2263, 0.5059], ["O", 0.1894, 0.4871, 0.96], ["O", 0.9884, 0.1625, 0.517], ["O", 0.8145, 0.56, 0.8923], ["B", 0.2062, 0.9602, 0.5097], ["O", 0.7186, 0.4916, 0.7178], ["Ca", 0.7328, 0.0246, 0.5845], ["O", 0.7921, 0.1325, 0.9238], ["B", 0.2151, 0.0379, 0.8061], ["O", 0.9694, 0.3572, 0.9199], ["B", 0.319, 0.8531, 0.4698], ["O", 0.7243, 0.9634, 0.9015], ["B", 0.8957, 0.8996, 0.9567], ["B", 0.4946, 0.7423, 0.5631], ["B", 0.048, 0.6654, 0.4454], ["O", 0.5277, 0.6758, 0.5347], ["O", 0.5374, 0.9517, 0.8844], ["B", 0.3473, 0.8467, 0.5334], ["O", 0.1028, 0.8246, 0.6782], ["O", 0.5954, 0.9278, 0.7623], ["O", 0.6865, 0.3132, 0.7408], ["O", 0.401, 0.8017, 0.5621], ["B", 0.807, 0.3812, 0.5481], ["O", 0.7956, 0.1217, 0.5217], ["O", 0.003, 0.8274, 0.8641], ["B", 0.2774, 0.9925, 0.624], ["O", 0.8821, 0.9156, 0.4412], ["O", 0.5242, 0.9564, 0.4588], ["B", 0.5566, 0.6924, 0.7378], ["O", 0.1877, 0.2535, 0.6403], ["O", 0.3954, 0.36, 0.6689], ["O", 0.7689, 0.8943, 0.7368], ["O", 0.6079, 0.5189, 0.5627], ["Ca", 0.9693, 0.9071, 0.8076], ["O", 0.4823, 0.1329, 0.4831]]}, "definitions": "The barrier for holes is the channel's valence edge less the insulator's, and that for electrons is the insulator's conduction edge less the channel's. By our own rule, the glass's valence edge passes over one filled level for every 20 anions, which in oxides usually puts it 0.2 to 0.7 eV under the highest, and with nitrogen can put it further. Its conduction edge passes over up to as many empty levels that are spread over fewer than ten atoms.", "run_times": ["r²SCAN and HSE06 on the channel's crystal in our DFT code (8 atoms): 64 s on 16 vCPUs (AMD EPYC).", "melt, quench and vibrations of the glass with PET-MAD, 6 runs (130 atoms): 1,151 to 3,018 s each on 4 vCPUs (AMD EPYC, Intel Xeon).", "r²SCAN relaxation of the glass in our DFT code, 6 runs (130 atoms): 598 to 2,719 s each on 16 vCPUs (AMD EPYC, Intel Xeon).", "levels of the glass in our DFT code, once with HSE06 and twice with dielectric-dependent PBE0, 6 runs (130 atoms): 242 to 724 s each on 16 vCPUs (AMD EPYC, Intel Xeon).", "melt and quench of the insulator on the channel with PET-MAD, 10 runs (296 atoms): 656 to 1,922 s each on 16 vCPUs (AMD EPYC, Intel Xeon).", "r²SCAN relaxation of the stack in our DFT code, 10 runs (296 atoms): 327 to 1,690 s each on 16 vCPUs (AMD EPYC, Intel Xeon)."]}